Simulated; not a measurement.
{"formula": "Tl2UZr2Se6", "space_group": "C2/m", "property": "band gap", "method": {"name": "HSE06, without phonons or spin–orbit coupling", "program": "dft", "known_error": "In our tests HSE06 left no gap in two magnets that are measured to have one of about 1 eV or more."}, "notes": ["The calculation keeps the crystal's symmetry, so it could miss a gap that needs orbitals or charges to order, or atoms to pair.", "The remaining notes are on the crystal's structure and ground state.", "A partly filled 5f shell has several states in r²SCAN, and a calculation can end in one that is up to 0.1 eV per atom above the lowest, with another gap and another ranking of the magnetic orders. In our tests, r²SCAN's volumes for metals with moments on uranium ran from 4% too small to 7% too large.", "DFT can miss strong correlation in the 5f bands of uranium, so the real states at the Fermi level may be quite different.", "r²SCAN+rVV10 can give a metal moments that are too large, or that the real one lacks, and can choose the wrong order."], "caution": "Some of these results are doubtful; see the notes after them.", "structure": {"cell": {"a": 6.774, "b": 11.781, "c": 8.149, "beta": 105.41}, "sites": [["Tl", "4g", 0, 0.1597, 0], ["U", "2c", 0, 0, 0.5], ["Zr", "4h", 0, 0.3329, 0.5], ["Se", "4i", 0.2884, 0, 0.2943], ["Se", "8j", 0.241, 0.1754, 0.7055]], "relaxed_in": "r²SCAN+rVV10", "starting_structure": "a calculated one from the Alexandria database"}, "values": {"band_gap_eV": 0.0}, "ground_state": {"method": "r²SCAN+rVV10", "program": "dft", "energy_above_hull_meV_per_atom": 39, "band_gap_eV": 0.0, "band_gap_with_spin_orbit_eV": 0.0, "magnetic_order": "ferromagnetic", "kind_of_order_is_decided_in_this_method": false}, "notes_on_the_results": {"notes": ["It isn't counted as a half-metal in HSE06: the minority spin has a gap of 1.59 eV, but the Fermi level lies at or beyond its upper edge.", "HSE06's state is the lower of two that were found with the d or f orbitals filled differently, by 1 meV per atom.", "The remaining notes are on the crystal's structure and ground state.", "The ground state's moments on uranium are the spins alone, without the orbital moments that spin–orbit coupling brings. The real moments on uranium, and their order, may be quite different, and in many such metals they vanish.", "The magnetic order is undecided, since the lowest states are too close to rank with confidence."]}, "run_times": {"this_property": ["HSE06 single point with band energies (11 atoms, 48 k-points, bands at 13 k-points, spin-polarised): 14 min on 16 vCPUs (Intel Xeon).", "HSE06 single point with band energies, 3 runs (11 atoms, 48 k-points, bands at 13 k-points, spin-polarised): 7.0 to 20 min each on 32 vCPUs (Intel Xeon), summing to 35 min.", "PBEsol+U single point, 3 runs (11 atoms, 12 k-points, spin-polarised): 27 to 35 s each on 4 vCPUs (Intel Xeon), summing to 96 s.", "PBEsol+U search for the lowest filling of the orbitals (11 atoms, 12 k-points, spin-polarised, light settings): 53 s on 4 vCPUs (Intel Xeon).", "Together these used 23 vCPU-hours."]}}